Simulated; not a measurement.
{"material": "amorphous Al₀.₉Ga₀.₁O₀.₉₁N₀.₃₉ on GaN", "family": "amorphous insulators on GaN and silicon carbide", "design": {"channel": "GaN", "host": "Al", "guest": "Ga", "share": 0.1, "nitrogen": 0.3}, "what": "one cell of amorphous Al₀.₉Ga₀.₁O₀.₉₁N₀.₃₉", "formula": "Al50Ga6N22O51", "method": "Quenched from the melt with the learned potential PET-MAD, which also gave the vibrations, and relaxed with its cell in r²SCAN (our DFT code). The gap with vibrations is from one snapshot, so its difference from the gap at rest is noisy. A gap is at Γ. It passes over one filled level for every 20 anions, and up to as many empty ones that are spread over fewer than ten atoms. The optical permittivity is from r²SCAN in VASP.", "check_against_measurements": {"summary": "Barriers for holes were compared with 18 photoemission values from three groups, mostly of simple oxides on GaN. A change of insulator within one group's values was 0.63 eV off, against 1.03 eV for predicting no change, but among the metal oxides alone it was hardly better than predicting no change. Barriers for electrons failed the same check (1.6 eV off, no better than no change), and oxynitrides, the interface's own dipole and the other properties are unchecked.", "properties": {"barrier for holes": {"bar": "missed, with an error in a change of 0.63 eV, where 0.5 was allowed and predicting no change gives 1.03", "least_change_taken_as_resolved": "0.65 eV"}}, "failed": {"barrier for electrons": "an error in a change of 1.63 eV, against a bar of 0.50 and 1.60 for predicting no change"}}, "known_limit": "Against 12 measured cases on GaN and SiC, ten of this method's conduction edges were within about 0.8 eV, as often high as low. MgO's was about 3 eV too low, and that of an oxide of Al and Ti 1.5 eV too high. So a change in the barrier for electrons between insulators was no better than predicting none.", "caveats": ["By our own rule, a cell is partly crystallised if its cations' strongest Bragg peak is over half a perfect crystal's. Glassy ones have 0.15 to 0.4 of it, and some lie between.", "The hybrid's gaps of these glasses can miss those of real films by about 2 eV either way. Silica's is 9.9 eV against a measured 8.9 (Afanas'ev and Stesmans, 2000), and MgO's barriers on GaN are 2.3 eV for holes and 0.1 for electrons, against a measured 1.2 and 2.8 (Supardan and colleagues, 2019)."], "quench_ps": 14.4, "partly_crystallised": false, "gap_ev": {"r2scan": 3.256, "hse06": 4.16, "dielectric_dependent_pbe0": 5.371, "dielectric_dependent_pbe0_with_vibrations": 5.231}, "cations": {"Al": {"anions_around": 4.34, "median_bond_angstrom": 1.835}, "Ga": {"anions_around": 4.0, "median_bond_angstrom": 1.892}}, "largest_force_left_ev_angstrom": 0.049, "structure_from_learned_potential": {"lattice_angstrom": [[11.394, 0.0, 0.0], [0.0, 11.394, 0.0], [0.0, 0.0, 11.394]], "sites_fractional": [["O", 0.6264, 0.8772, 0.9318], ["O", 0.0316, 0.287, 0.1201], ["Al", 0.0222, 0.7345, 0.6071], ["N", 0.8097, 0.4321, 0.138], ["O", 0.4766, 0.8036, 0.1308], ["Al", 0.172, 0.2472, 0.0438], ["O", 0.1644, 0.1137, 0.6686], ["O", 0.0421, 0.7113, 0.422], ["O", 0.4137, 0.3869, 0.3448], ["Al", 0.2296, 0.7589, 0.6712], ["O", 0.5062, 0.669, 0.9203], ["Al", 0.1168, 0.3489, 0.2569], ["O", 0.8466, 0.9325, 0.7007], ["Al", 0.1606, 0.5726, 0.8789], ["O", 0.6708, 0.6645, 0.1147], ["Al", 0.2216, 0.8559, 0.899], ["O", 0.8625, 0.8177, 0.9057], ["Al", 0.4488, 0.0439, 0.2414], ["Al", 0.7726, 0.7774, 0.2098], ["O", 0.2208, 0.3972, 0.6132], ["Al", 0.4656, 0.9258, 0.6202], ["Al", 0.8897, 0.3041, 0.0632], ["Al", 0.0471, 0.6301, 0.1473], ["Al", 0.679, 0.3161, 0.6235], ["O", 0.1336, 0.5744, 0.0351], ["N", 0.0742, 0.9544, 0.8977], ["Al", 0.9332, 0.3614, 0.5219], ["N", 0.1458, 0.248, 0.8738], ["N", 0.7587, 0.1964, 0.0972], ["Al", 0.323, 0.0162, 0.021], ["Al", 0.4346, 0.6562, 0.5649], ["N", 0.9814, 0.5154, 0.5156], ["O", 0.1516, 0.6346, 0.6085], ["N", 0.2537, 0.7111, 0.8265], ["O", 0.7312, 0.9279, 0.4968], ["N", 0.3067, 0.4851, 0.9062], ["O", 0.8094, 0.5638, 0.9225], ["O", 0.3496, 0.2364, 0.9775], ["Al", 0.094, 0.5617, 0.404], ["Al", 0.8941, 0.6449, 0.4512], ["Al", 0.4897, 0.1983, 0.0178], ["Al", 0.2966, 0.329, 0.8655], ["O", 0.6686, 0.3203, 0.3121], ["Al", 0.7898, 0.2443, 0.3778], ["Ga", 0.5982, 0.7711, 0.817], ["Al", 0.6175, 0.9222, 0.3915], ["Al", 0.7626, 0.4235, 0.8731], ["N", 0.2436, 0.3603, 0.1473], ["O", 0.7952, 0.2822, 0.5304], ["O", 0.3702, 0.5488, 0.4767], ["N", 0.4686, 0.0497, 0.0807], ["O", 0.5925, 0.6573, 0.5288], ["N", 0.3782, 0.5974, 0.1502], ["Ga", 0.0158, 0.0955, 0.3059], ["Al", 0.7723, 0.9235, 0.964], ["Al", 0.3203, 0.7908, 0.1848], ["O", 0.1924, 0.4493, 0.3733], ["O", 0.3487, 0.9316, 0.2729], ["O", 0.5153, 0.2988, 0.1366], ["O", 0.3158, 0.2421, 0.4984], ["Ga", 0.7551, 0.0652, 0.197], ["N", 0.1046, 0.8667, 0.6571], ["Al", 0.1266, 0.9949, 0.5661], ["N", 0.6064, 0.8935, 0.6938], ["Al", 0.6493, 0.6494, 0.3822], ["Al", 0.4911, 0.1645, 0.75], ["Al", 0.2557, 0.2417, 0.6397], ["N", 0.1211, 0.2103, 0.344], ["Al", 0.5635, 0.4098, 0.3866], ["Ga", 0.709, 0.0242, 0.7343], ["N", 0.7405, 0.9187, 0.1223], ["Al", 0.162, 0.0846, 0.8287], ["O", 0.7705, 0.0591, 0.8835], ["O", 0.8695, 0.7496, 0.5572], ["N", 0.2498, 0.8708, 0.0561], ["O", 0.1394, 0.7284, 0.2192], ["N", 0.84, 0.0981, 0.336], ["N", 0.7905, 0.589, 0.3518], ["O", 0.1962, 0.0972, 0.0701], ["Al", 0.8692, 0.4712, 0.2812], ["O", 0.5685, 0.1722, 0.8883], ["Al", 0.2775, 0.5018, 0.0704], ["Al", 0.7483, 0.823, 0.6279], ["Al", 0.8626, 0.9579, 0.4219], ["Al", 0.346, 0.8718, 0.422], ["O", 0.9107, 0.3426, 0.3601], ["N", 0.3609, 0.7981, 0.5863], ["O", 0.5897, 0.411, 0.5393], ["O", 0.6587, 0.3606, 0.9698], ["Al", 0.8444, 0.6815, 0.8282], ["Al", 0.3799, 0.307, 0.2163], ["O", 0.5993, 0.0346, 0.2862], ["Al", 0.0128, 0.3329, 0.8118], ["O", 0.6478, 0.7893, 0.3186], ["O", 0.6389, 0.1771, 0.6806], ["Al", 0.3036, 0.4029, 0.4739], ["O", 0.5513, 0.5515, 0.3212], ["O", 0.2452, 0.9992, 0.4621], ["O", 0.3681, 0.1661, 0.2828], ["Al", 0.395, 0.5825, 0.3151], ["Al", 0.9756, 0.8775, 0.7911], ["O", 0.9745, 0.7179, 0.7573], ["Al", 0.6721, 0.333, 0.1368], ["O", 0.0065, 0.9917, 0.4641], ["N", 0.0548, 0.4884, 0.8023], ["Al", 0.6264, 0.562, 0.66], ["O", 0.4213, 0.0586, 0.672], ["O", 0.3483, 0.7318, 0.3411], ["Al", 0.3881, 0.6079, 0.8393], ["O", 0.8726, 0.8325, 0.3246], ["Al", 0.514, 0.6639, 0.0809], ["Ga", 0.0384, 0.8328, 0.2941], ["Ga", 0.5726, 0.9194, 0.0789], ["O", 0.0017, 0.3222, 0.6521], ["Al", 0.7276, 0.2033, 0.9337], ["N", 0.0337, 0.9678, 0.2056], ["O", 0.3746, 0.2713, 0.7424], ["Al", 0.1107, 0.9646, 0.069], ["Al", 0.0908, 0.4847, 0.6474], ["O", 0.4861, 0.9345, 0.4637], ["O", 0.2953, 0.0012, 0.8664], ["O", 0.0243, 0.5141, 0.2568], ["Al", 0.792, 0.5789, 0.0752], ["O", 0.4717, 0.5893, 0.7046], ["N", 0.8698, 0.303, 0.8958], ["N", 0.7146, 0.6847, 0.7321], ["O", 0.8984, 0.6806, 0.1322], ["O", 0.7007, 0.4329, 0.7279], ["Al", 0.2574, 0.1437, 0.3921]]}, "structure_after_r2scan": {"lattice_angstrom": [[11.382, 0.098, -0.07], [0.098, 11.106, 0.173], [-0.07, 0.173, 11.645]], "sites_fractional": [["O", 0.633, 0.8768, 0.9389], ["O", 0.0283, 0.289, 0.1167], ["Al", 0.0207, 0.723, 0.6189], ["N", 0.8069, 0.4301, 0.1395], ["O", 0.4793, 0.8027, 0.1359], ["Al", 0.1655, 0.2504, 0.0415], ["O", 0.1692, 0.1104, 0.6678], ["O", 0.0538, 0.7157, 0.4132], ["O", 0.4068, 0.3928, 0.333], ["Al", 0.2305, 0.7611, 0.6714], ["O", 0.5055, 0.6729, 0.9231], ["Al", 0.1181, 0.3529, 0.2502], ["O", 0.847, 0.9366, 0.7041], ["Al", 0.1606, 0.5756, 0.8728], ["O", 0.6665, 0.659, 0.1173], ["Al", 0.2275, 0.8583, 0.902], ["O", 0.8705, 0.8177, 0.9115], ["Al", 0.4488, 0.0434, 0.2382], ["Al", 0.7692, 0.7628, 0.2231], ["O", 0.2219, 0.3812, 0.6083], ["Al", 0.4612, 0.9346, 0.6158], ["Al", 0.8856, 0.3033, 0.0624], ["Al", 0.0464, 0.6291, 0.1399], ["Al", 0.6742, 0.3134, 0.6204], ["O", 0.1304, 0.5798, 0.0261], ["N", 0.0792, 0.9544, 0.8964], ["Al", 0.9271, 0.3671, 0.5243], ["N", 0.1431, 0.2467, 0.8758], ["N", 0.7557, 0.1938, 0.0958], ["Al", 0.3253, 0.0275, 0.0177], ["Al", 0.4339, 0.6493, 0.5672], ["N", 0.9825, 0.5228, 0.5133], ["O", 0.1555, 0.632, 0.6173], ["N", 0.2571, 0.7161, 0.8258], ["O", 0.7311, 0.9299, 0.4983], ["N", 0.3073, 0.4851, 0.9066], ["O", 0.8043, 0.5628, 0.923], ["O", 0.3499, 0.2307, 0.9747], ["Al", 0.0907, 0.5591, 0.3993], ["Al", 0.8983, 0.6746, 0.4348], ["Al", 0.4934, 0.2031, 0.0161], ["Al", 0.2921, 0.3274, 0.8624], ["O", 0.6653, 0.3152, 0.3074], ["Al", 0.787, 0.2436, 0.3825], ["Ga", 0.5959, 0.7818, 0.8214], ["Al", 0.616, 0.9248, 0.3953], ["Al", 0.7561, 0.4234, 0.8693], ["N", 0.2399, 0.3627, 0.1399], ["O", 0.7928, 0.2801, 0.5327], ["O", 0.3727, 0.542, 0.4807], ["N", 0.4717, 0.0514, 0.0823], ["O", 0.5957, 0.6468, 0.5351], ["N", 0.3766, 0.5971, 0.1506], ["Ga", 0.0139, 0.0975, 0.303], ["Al", 0.7792, 0.9183, 0.9764], ["Al", 0.3236, 0.7898, 0.1851], ["O", 0.1957, 0.4518, 0.3687], ["O", 0.3479, 0.9318, 0.2736], ["O", 0.513, 0.3049, 0.1318], ["O", 0.3233, 0.2362, 0.489], ["Ga", 0.7529, 0.0617, 0.2004], ["N", 0.0999, 0.8648, 0.6577], ["Al", 0.1253, 0.9949, 0.565], ["N", 0.6009, 0.9056, 0.6982], ["Al", 0.6484, 0.6438, 0.3898], ["Al", 0.4947, 0.1632, 0.7549], ["Al", 0.2854, 0.2165, 0.6342], ["N", 0.1208, 0.2119, 0.3378], ["Al", 0.5559, 0.3968, 0.3825], ["Ga", 0.7123, 0.0258, 0.7466], ["N", 0.7425, 0.9109, 0.1309], ["Al", 0.1618, 0.0859, 0.8257], ["O", 0.7773, 0.056, 0.8913], ["O", 0.8731, 0.7523, 0.5597], ["N", 0.256, 0.8732, 0.0552], ["O", 0.1385, 0.7268, 0.2085], ["N", 0.8392, 0.0975, 0.3347], ["N", 0.7944, 0.6039, 0.3412], ["O", 0.1957, 0.0988, 0.0722], ["Al", 0.8676, 0.4742, 0.2785], ["O", 0.5698, 0.1661, 0.8909], ["Al", 0.2761, 0.5071, 0.0652], ["Al", 0.751, 0.8301, 0.6309], ["Al", 0.8646, 0.9575, 0.4262], ["Al", 0.3451, 0.8687, 0.4205], ["O", 0.9033, 0.3473, 0.3676], ["N", 0.3617, 0.7985, 0.5851], ["O", 0.5705, 0.3759, 0.5284], ["O", 0.6535, 0.3616, 0.9658], ["Al", 0.8461, 0.685, 0.8349], ["Al", 0.3777, 0.3103, 0.2092], ["O", 0.5988, 0.037, 0.2868], ["Al", 0.0091, 0.3329, 0.8118], ["O", 0.6439, 0.7891, 0.3276], ["O", 0.6408, 0.1757, 0.6901], ["Al", 0.3015, 0.3991, 0.4747], ["O", 0.5518, 0.5483, 0.3278], ["O", 0.2432, 0.9967, 0.4614], ["O", 0.3675, 0.1677, 0.2784], ["Al", 0.3925, 0.5735, 0.3156], ["Al", 0.9805, 0.8794, 0.7915], ["O", 0.9745, 0.7161, 0.764], ["Al", 0.6702, 0.3326, 0.1382], ["O", 0.0071, 0.9967, 0.4635], ["N", 0.0604, 0.4866, 0.7972], ["Al", 0.6305, 0.5783, 0.6755], ["O", 0.4129, 0.0772, 0.6594], ["O", 0.3454, 0.7268, 0.3409], ["Al", 0.3902, 0.6099, 0.8418], ["O", 0.8754, 0.8258, 0.3348], ["Al", 0.5116, 0.6622, 0.0823], ["Ga", 0.0433, 0.8322, 0.2872], ["Ga", 0.5762, 0.9176, 0.0823], ["O", 0.9934, 0.3252, 0.6551], ["Al", 0.728, 0.2009, 0.9364], ["N", 0.0305, 0.9707, 0.2001], ["O", 0.3792, 0.2739, 0.7475], ["Al", 0.1136, 0.9639, 0.0683], ["Al", 0.0954, 0.4745, 0.6454], ["O", 0.4841, 0.9381, 0.4638], ["O", 0.3008, 0.006, 0.8657], ["O", 0.0242, 0.509, 0.2514], ["Al", 0.7887, 0.5789, 0.0718], ["O", 0.4749, 0.5921, 0.7109], ["N", 0.8671, 0.303, 0.8974], ["N", 0.7169, 0.6968, 0.7393], ["O", 0.896, 0.6777, 0.1298], ["O", 0.6971, 0.4353, 0.7212], ["Al", 0.2581, 0.1424, 0.3857]]}, "run_times": ["r²SCAN and HSE06 on the channel's crystal in our DFT code (4 atoms): 11 s on 16 vCPUs (Intel Xeon).", "melt, quench and vibrations of the glass with PET-MAD, 6 runs (129 atoms): 2,273 to 2,385 s each on 4 vCPUs (AMD EPYC).", "r²SCAN relaxation of the glass in our DFT code, 6 runs (129 atoms): 110 to 417 s each on 16 vCPUs (AMD EPYC, Intel Xeon).", "levels of the glass in our DFT code, once with HSE06 and twice with dielectric-dependent PBE0, 6 runs (129 atoms): 195 to 565 s each on 16 vCPUs (Intel Xeon).", "melt and quench of the insulator on the channel with PET-MAD, 10 runs (314 atoms): 904 to 1,890 s each on 16 vCPUs (AMD EPYC, Intel Xeon).", "r²SCAN relaxation of the stack in our DFT code, 10 runs (404 atoms): 297 to 702 s each on 16 vCPUs (AMD EPYC, Intel Xeon)."]}